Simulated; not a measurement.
{"film": "amorphous Al₂O₃", "guest": "Cd", "charge": "+2", "method": "Plane-wave PAW DFT in our DFT code, at Γ, in fixed periodic cells with one added atom of the guest. Many starts were proposed by a learned potential, and r²SCAN found every structure here, with a cutoff of 330 eV, coarse grids and a held total spin. Energies are single points at those structures, with a free spin and the program's search for lower electronic states, in r²SCAN, r²SCAN+rVV10 and PBEsol at 570 eV, and in HSE06 and DD-PBE0 at 510 eV. (The cutoffs are smooth, and the program's warnings quote their upper ends, 10% higher.) Another method may prefer another site, spin or path than r²SCAN's. DD-PBE0 is PBE0 with 1/ε∞ of exact exchange, here 0.36. A full shell with a wide gap was tested for a magnetic state only in r²SCAN. There is no spin–orbit coupling, and no thermal or zero-point term. A cell's highest filled and lowest empty Kohn–Sham levels are given where they lie at the guest, shifted for its images, which can put them outside the gap.", "cells": "The film is modelled by 6 periodic cells, with no surface, which were chosen from 8 for a low energy and a wide gap. First the learned potential PET-MAD-S 1.6 quenched them from the melt at a median rate of about 60 K/ps, with springs to keep hot anions from pairing. r²SCAN, in an earlier build of our DFT code, then aged each by keeping whichever of over 100 local disturbances lowered it, and r²SCAN+rVV10 relaxed it to zero stress. This record uses 4 of them.", "check_against_measurements": "This film and charge haven't been checked. In the method's main check, which it missed, singly charged ions' barriers in SiO₂ and As₂Se₃ were about a quarter too low. Six looser comparisons were from 56% too low to 31% too high, and four disputed or doubtful measurements were missed by factors of 2 to 9.", "known_errors": "Cells' barriers scatter by a median 21% of their mean. A missed chain leaves a barrier too high, and a missed site too low. Searched twice as hard from another seed, 11 barriers under 2.8 eV moved by a mean of 7% (37% at worst). Higher ones are usually too high: 11 moved by a mean of 12% (39% at worst), mostly downwards. The RPA, at r²SCAN's structures, differed from 113 full shells' barriers by a mean of 4%, and VASP's r²SCAN from 14 barriers by 1%. In cells four times as large, 9 barriers at charge +1 moved by a mean of 1.4%, and 3 other saddles weren't found again. Real films have rarer and deeper traps, and other defects, than a few small cells do.", "film_alone": {"atoms_in_a_cell": {"Al": 44, "O": 66}, "density_g_per_cm3": 3.18, "r²SCAN_permittivity_at_Γ_as_a_median_of_three_cells": {"static": 7.99, "optical": 2.79}, "gap_at_Γ_eV": {"r²SCAN": 4.46, "r²SCAN+rVV10": 4.38, "PBEsol": 3.7, "HSE06": 5.53, "DD-PBE0": 7.41}}, "definitions": "A cell's barrier is the highest top on the lowest chain of hops found that takes the guest from its lowest site to a site at least 10 Å away, and counts from the lowest site. The search, in r²SCAN, pulled the guest from the low sites in many directions, ran elastic bands between some of them, converged the saddles that mattered, and relaxed to both sides of each. The other methods were run only at the first site and r²SCAN's one or two highest tops, so they can miss their own highest. It's that atom's own barrier, with no field and no other defect. The charge is the whole cell's, and the barrier has no correction for its images. The film's strain energy is that of its atoms as they stand, with the guest taken away, over the untouched film. Its lasting change compares the last site with the first, each emptied and relaxed. Two of the film's atoms count as bonded up to 0.33 Å over their covalent radii's sum, unless both are Si, Ge, B or P and they share two or more N, O or C neighbours. A bond is listed as broken or made only if their distance also changes by over 0.5 Å, and a metal's contacts with metals, Si or Ge aren't listed.", "this_charge's_mean_energy_over_the_stablest_at_mid-gap_eV": {"r²SCAN": 0.0, "HSE06": 0.0}, "methods_spread_percent_of_r²SCAN's": 5, "methods_agree_on_the_cells'_order": true, "rates": {"about": "log₁₀ of the rate a second of such a move, from each method's mean barrier, with an assumed prefactor of 10¹³ a second, no field, and the film and the charge unchanged. An error of 0.2 eV is 1.5 powers of ten at 400 °C.", "100 °C": {"r²SCAN": -36.2, "r²SCAN+rVV10": -36.3, "PBEsol": -34.0, "HSE06": -35.4, "DD-PBE0": -35.2, "r²SCAN's_slowest_and_fastest_cells": [-41.3, -27.5]}, "400 °C": {"r²SCAN": -14.3, "r²SCAN+rVV10": -14.3, "PBEsol": -13.1, "HSE06": -13.8, "DD-PBE0": -13.7, "r²SCAN's_slowest_and_fastest_cells": [-17.1, -9.5]}}, "by_cell": {"cell 1": {"search": "7 paths that a learned potential proposed, 237 pulls and 7 bands met 71 sites and 31 converged saddles, in 8,680 force calls, of which the last 4,781 gained little or nothing.", "r²SCAN": {"lowest_site": {"film's_bonds_changed": {"broken": {"Al–O": 3}, "made": {"Al–O": 2}}, "neighbours_Å": "O 2.16, O 2.31, O 2.33, O 2.37, O 2.38", "guest's_Bader_charge_e": 1.34, "cell's_moment_μB": 0, "film's_strain_energy_eV": 2.57}, "highest_top": {"distance_from_the_lowest_site_Å": 8.1, "film's_bonds_changed_since_then": {"broken": {"Al–O": 5}, "made": {"Al–O": 8}}, "neighbours_Å": "O 2.04, O 2.07, O 2.27, O 2.41, O 2.54", "guest's_Bader_charge_e": 1.3, "cell's_moment_μB": 0, "film's_strain_energy_eV": 5.43}, "hops": [{"top_eV": 2.26, "neighbours_at_the_top_Å": "O 2.05, O 2.11, O 2.12, O 2.18", "next_site_eV": 1.21, "neighbours_there_Å": "O 2.19, O 2.24, O 2.32, O 2.35, O 2.46", "guest_moves_Å": 5.8, "film's_largest_move_Å": 0.9, "lesser_sites_passed": 2}, {"top_eV": 2.52, "neighbours_at_the_top_Å": "O 2.07, O 2.25, O 2.53, Al 2.55, O 2.59", "next_site_eV": 1.7, "guest_moves_Å": 3.9, "film's_largest_move_Å": 0.3, "lesser_sites_passed": 1}, {"top_eV": 3.38, "neighbours_at_the_top_Å": "O 2.19, O 2.28, O 2.28, O 2.34, O 2.45, O 2.54, Al 2.76", "next_site_eV": 2.24, "guest_moves_Å": 4.0, "film's_largest_move_Å": 1.5, "lesser_sites_passed": 2}, {"top_eV": 2.64, "next_site_eV": 0.98, "neighbours_there_Å": "O 2.22, O 2.25, O 2.25, O 2.34, O 2.47", "guest_moves_Å": 0.7, "film's_largest_move_Å": 1.5, "lesser_sites_passed": 2}, {"top_eV": 3.95, "neighbours_at_the_top_Å": "O 2.04, O 2.07, O 2.27, O 2.41, O 2.54", "next_site_eV": 0.39, "guest_moves_Å": 5.8, "film's_largest_move_Å": 0.9, "lesser_sites_passed": 2}, {"top_eV": 3.2, "neighbours_at_the_top_Å": "O 2.24, O 2.26, O 2.27, O 2.47, O 2.59, Al 2.79", "next_site_eV": 2.97, "neighbours_there_Å": "O 2.15, O 2.17, O 2.21, O 2.38, O 2.69", "guest_moves_Å": 2.5, "film's_largest_move_Å": 1.7}], "film's_bonds_changed_at_the_end": {"broken": {"Al–O": 4}, "made": {"Al–O": 7}}, "lasting_change_in_the_film_eV": -0.15}}, "cell 2": {"search": "7 paths that a learned potential proposed, 471 pulls and 18 bands met 124 sites and 45 converged saddles, in 16,860 force calls, of which the last 4,885 gained little or nothing. It had gone on from a lower site that was found after it first ended.", "r²SCAN": {"lowest_site": {"film's_bonds_changed": {"broken": {"Al–O": 7}, "made": {"Al–O": 9}}, "neighbours_Å": "O 2.08, O 2.20, O 2.20, O 2.25, O 2.69", "guest's_Bader_charge_e": 1.33, "cell's_moment_μB": 0, "film's_strain_energy_eV": 2.27}, "highest_top": {"distance_from_the_lowest_site_Å": 9.6, "film's_bonds_changed_since_then": {"broken": {"Al–O": 8}, "made": {"Al–O": 7}}, "neighbours_Å": "O 2.09, O 2.11, O 2.29, O 2.53, O 2.62", "guest's_Bader_charge_e": 1.27, "cell's_moment_μB": 0, "lowest_empty_level": {"over_the_film's_valence_edge_eV": 2.19, "share_on_the_guest": 0.36}, "film's_strain_energy_eV": 2.31, "atoms_within_3.6_Å_of_the_guest_xyz": "O -1.31 -1.18 -1.12; O 2.05 0.51 0.00; O -1.62 1.47 -0.69; O -2.00 0.56 1.46; O 0.40 2.07 1.56; Al -2.66 -0.15 -0.05; Al 1.74 1.01 1.77; O 1.59 -1.51 -1.70; Al -1.35 2.34 0.95; Al 2.14 1.48 -1.57; Al 2.81 -1.18 -0.43; Al -1.45 -2.78 -0.17; O 0.69 1.60 -2.64; Al -0.86 -1.25 -2.88; O 1.60 -0.34 2.90; O 2.47 -2.06 1.01; O -1.39 -2.74 1.60; O 0.21 -3.52 -0.35"}, "hops": [{"top_eV": 1.75, "next_site_eV": 1.15, "guest_moves_Å": 1.6, "film's_largest_move_Å": 1.8, "lesser_sites_passed": 2}, {"top_eV": 3.27, "neighbours_at_the_top_Å": "O 1.98, O 2.15, O 2.21, Al 2.52, O 2.60, O 2.61, O 2.67, Al 2.90", "next_site_eV": 0.5, "neighbours_there_Å": "O 2.15, O 2.16, O 2.33, O 2.37, O 2.51, O 2.59, O 2.66", "guest_moves_Å": 3.8, "film's_largest_move_Å": 0.5}, {"top_eV": 2.16, "neighbours_at_the_top_Å": "O 2.12, O 2.19, O 2.28, O 2.29, O 2.35", "next_site_eV": 1.63, "neighbours_there_Å": "O 2.14, O 2.24, O 2.24, O 2.25, O 2.34", "guest_moves_Å": 0.3, "film's_largest_move_Å": 2.0}, {"top_eV": 3.69, "neighbours_at_the_top_Å": "O 2.07, O 2.08, O 2.17, O 2.21, O 2.37, O 2.67", "next_site_eV": 1.35, "neighbours_there_Å": "O 2.15, O 2.23, O 2.23, O 2.34, O 2.67", "guest_moves_Å": 5.6, "film's_largest_move_Å": 0.7}, {"top_eV": 4.02, "neighbours_at_the_top_Å": "O 2.09, O 2.11, O 2.29, O 2.53, O 2.62", "next_site_eV": 2.59, "neighbours_there_Å": "O 2.08, O 2.18, O 2.22, O 2.24, O 2.51", "guest_moves_Å": 4.1, "film's_largest_move_Å": 1.3}], "film's_bonds_changed_at_the_end": {"broken": {"Al–O": 9}, "made": {"Al–O": 8}}, "lasting_change_in_the_film_eV": -0.59}}, "cell 3": {"search": "15 paths that a learned potential proposed, 549 pulls and 12 bands met 152 sites and 52 converged saddles, in 16,955 force calls, of which the last 4,939 gained little or nothing. It had gone on from a lower site that was found after it first ended.", "r²SCAN": {"lowest_site": {"film's_bonds_changed": {"broken": {"Al–O": 7}, "made": {"Al–O": 12}}, "guest's_Bader_charge_e": 1.31, "cell's_moment_μB": 0, "film's_strain_energy_eV": 1.43}, "highest_top": {"distance_from_the_lowest_site_Å": 3.3, "film's_bonds_changed_since_then": {"broken": {"Al–O": 12}, "made": {"Al–O": 6}}, "neighbours_Å": "O 2.17, O 2.18, O 2.25, O 2.25, O 2.40", "guest's_Bader_charge_e": 1.27, "cell's_moment_μB": 0, "film's_strain_energy_eV": 2.93}, "hops": [{"neighbours_at_the_top_Å": "O 2.24, O 2.27, O 2.28, O 2.28, O 2.30, O 2.40", "neighbours_there_Å": "O 2.25, O 2.26, O 2.26, O 2.28, O 2.36, O 2.37", "guest_moves_Å": 3.2, "film's_largest_move_Å": 1.7, "lesser_sites_passed": 3}, {"neighbours_at_the_top_Å": "O 2.18, O 2.22, O 2.22, O 2.24, O 2.28", "neighbours_there_Å": "O 2.18, O 2.20, O 2.23, O 2.24, O 2.25", "guest_moves_Å": 0.2, "film's_largest_move_Å": 1.6}, {"neighbours_at_the_top_Å": "O 2.17, O 2.18, O 2.25, O 2.25, O 2.40", "neighbours_there_Å": "O 2.11, O 2.15, O 2.20, O 2.23", "guest_moves_Å": 3.8, "film's_largest_move_Å": 1.7, "lesser_sites_passed": 2}, {"neighbours_at_the_top_Å": "O 2.15, O 2.20, O 2.26, O 2.38, O 2.56", "neighbours_there_Å": "O 2.17, O 2.19, O 2.29, O 2.38, O 2.46", "guest_moves_Å": 3.1, "film's_largest_move_Å": 1.4, "lesser_sites_passed": 3}, {"guest_moves_Å": 4.5, "film's_largest_move_Å": 1.3, "lesser_sites_passed": 3}, {"neighbours_at_the_top_Å": "O 2.00, O 2.17, O 2.21, O 2.26, Al 2.61, O 2.63, O 2.67, Al 2.68", "guest_moves_Å": 2.6, "film's_largest_move_Å": 0.9}], "film's_bonds_changed_at_the_end": {"broken": {"Al–O": 15}, "made": {"Al–O": 11}}, "lasting_change_in_the_film_eV": 0.45}}}, "doubts": ["Some of these results are doubtful; see the notes after them."], "notes_on_the_results": {"doubts": ["In the single step over the highest top in cell 3, one of the film's atoms moves 1.5 Å, and the guest only 0.1 Å. That may be what frees the guest, or a lower chain may avoid it."]}, "run_times": ["further relaxations at one charge, in r²SCAN at the searches' cutoff, in our DFT code, 4 runs (111 atoms): 554 to 742 s each on 8 vCPUs (AMD EPYC, AMD EPYC 9755).", "a stretch of the search for hops, in r²SCAN at the searches' cutoff, in our DFT code, 8 runs (111 atoms): 1,871 to 6,329 s each on 16 vCPUs (AMD EPYC, Intel Xeon, Intel Xeon 6975P-C).", "searches for saddles and their ends with a learned potential, and not DFT, 14 runs (111 atoms): 309 to 702 s each on one shared H100.", "saddles from proposed paths, in r²SCAN at the searches' cutoff, in our DFT code, 4 runs (111 atoms): 875 to 2,153 s each on 8 vCPUs (AMD EPYC, Intel Xeon).", "single points in r²SCAN, with the search for lower states, in our DFT code, 19 runs (110 to 111 atoms): 28 to 336 s each on 8 vCPUs (AMD EPYC, AMD EPYC 9755, Intel Xeon).", "single points in r²SCAN, then r²SCAN+rVV10, then PBEsol, with the search for lower states, in our DFT code, 8 runs (111 atoms): 47 to 677 s each on 8 vCPUs (AMD EPYC, AMD EPYC 9755, Intel Xeon).", "single points in HSE06, then DD-PBE0, with the search for lower states, in our DFT code, 8 runs (111 atoms): 13 to 25 s each on one H100.", "relaxations of the film with the guest taken out, in r²SCAN at the searches' cutoff, in our DFT code, 7 runs (110 atoms): 72 to 786 s each on 4 vCPUs (AMD EPYC, AMD EPYC 9755, Intel Xeon).", "bands that could complete a lower chain, in r²SCAN at the searches' cutoff, in our DFT code, 5 runs (111 atoms): 19 to 49 s each on one H100.", "a stretch of the search for hops, in r²SCAN at the searches' cutoff, in our DFT code, 7 runs (111 atoms): 237 to 814 s each on one H100.", "saddles from proposed paths, in r²SCAN at the searches' cutoff, in our DFT code, 3 runs (111 atoms): 34 to 160 s each on one H100."]}